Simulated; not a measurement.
{"material": "ZrAl", "structure_type": "CrB type", "space_group": "Cmcm (63)", "method": "Plane-wave PAW DFT, on a perfect, fully ordered crystal. r²SCAN, PBEsol and RPBE each relaxed it at 0 K within its space group, and searched its primitive cell for a lower electronic or magnetic state. Each keeps its own lattice. The main method is r²SCAN, whose lattice and moments any further method takes, with no such search. Spin–orbit coupling is left out unless it's named. Each film or square line is a flawless single crystal at 295 K, with the bulk's bands, and with walls that are assumed to scatter every electron diffusely. Grain boundaries, liners, surface states and confinement are left out, so the narrowest widths only show that model's limit. It's solved in the relaxation-time approximation, in which each state takes the transport time of the nearest patch of the Fermi surface in the bulk's full Boltzmann solution for scattering by phonons. A mean is over 192 evenly spread orientations, as for long grains in series.", "lab_check": "This model passed its lab check on elemental metals' films. With diffuse faces the main method differed from 16 measured rises in resistivity of thin single-crystal films, of 6 elemental metals and nearly all from one laboratory, by 39% on average (12 too low), where our limit for passing is 50%, and gave about half of the one magnet's. It differed from 12 less certain values by a factor of 1.5 on average. An earlier study of this model missed a stricter limit on more films. Lines are unchecked. No compound has a firm check.", "conventional_cell_by_method": {"r²SCAN": {"a_A": 3.3695, "b_A": 10.904, "c_A": 4.2751}, "PBEsol": {"a_A": 3.3218, "b_A": 10.8517, "c_A": 4.2612}, "RPBE": {"a_A": 3.3876, "b_A": 11.001, "c_A": 4.3187}}, "primitive_cell_in_r²SCAN": {"vectors_A": [[1.6847, -5.452, 0.0], [1.6847, 5.452, 0.0], [0.0, 0.0, 4.2751]], "fractional_sites": [["Zr", 0.1593, 0.8407, 0.75], ["Zr", 0.8407, 0.1593, 0.25], ["Al", 0.4289, 0.5711, 0.75], ["Al", 0.5711, 0.4289, 0.25]]}, "largest_difference_from_a_fuller_solution_on_the_Cartesian_axes_at_5_to_20_nm_percent": {"r²SCAN": 7.3, "PBEsol": 7.4, "RPBE": 7.5, "r²SCAN with spin–orbit coupling": 7.7}, "widths_nm": [2, 3, 4, 5, 7, 10, 15, 20, 30, 50], "mean_resistivity_uohm_cm": {"r²SCAN": {"bulk": 36.5, "film": [80.0, 66.3, 59.0, 54.5, 49.2, 45.2, 42.1, 40.5, 39.1, 38.0], "line": [127.0, 97.0, 81.6, 72.3, 61.7, 53.7, 47.6, 44.6, 41.7, 39.5]}, "PBEsol": {"bulk": 43.1, "film": [87.6, 73.4, 65.9, 61.3, 55.9, 51.8, 48.7, 47.2, 45.8, 44.7], "line": [134.0, 104.0, 88.3, 79.0, 68.3, 60.3, 54.2, 51.2, 48.4, 46.2]}, "RPBE": {"bulk": 43.3, "film": [87.9, 73.7, 66.2, 61.5, 56.1, 52.0, 48.9, 47.4, 45.9, 44.8], "line": [135.0, 104.0, 88.7, 79.3, 68.6, 60.5, 54.4, 51.4, 48.6, 46.4]}, "r²SCAN with spin–orbit coupling": {"bulk": 36.6, "film": [80.1, 66.4, 59.1, 54.6, 49.3, 45.3, 42.2, 40.7, 39.2, 38.1], "line": [127.0, 97.0, 81.7, 72.4, 61.7, 53.8, 47.7, 44.7, 41.8, 39.6]}}, "least_and_most_of_the_orientations_tried_in_r²SCAN_uohm_cm": {"film": {"5 nm": [21.2, 78.7], "10 nm": [19.1, 63.9], "20 nm": [18.1, 56.5]}, "line": {"5 nm": [25.9, 101.0], "10 nm": [21.4, 74.2], "20 nm": [19.2, 61.4]}}, "by_top_face_in_r²SCAN_uohm_cm": {"(001), with the current along [100]": {"film": {"5 nm": 21.2, "10 nm": 19.1, "20 nm": 18.1}, "line": {"5 nm": 25.9, "10 nm": 21.4, "20 nm": 19.2}}, "(001), with the current at right angles to [100]": {"film": {"5 nm": 68.6, "10 nm": 59.0, "20 nm": 54.2}, "line": {"5 nm": 100.0, "10 nm": 73.7, "20 nm": 61.0}}, "(100), with the current along [001]": {"film": {"5 nm": 58.6, "10 nm": 50.5, "20 nm": 46.2}, "line": {"5 nm": 70.4, "10 nm": 56.6, "20 nm": 49.3}}, "(100), with the current at right angles to [001]": {"film": {"5 nm": 78.7, "10 nm": 63.9, "20 nm": 56.5}, "line": {"5 nm": 100.0, "10 nm": 73.7, "20 nm": 61.0}}, "(010), with the current along [100]": {"film": {"5 nm": 22.0, "10 nm": 19.5, "20 nm": 18.3}, "line": {"5 nm": 25.9, "10 nm": 21.4, "20 nm": 19.2}}, "(010), with the current at right angles to [100]": {"film": {"5 nm": 55.1, "10 nm": 48.7, "20 nm": 45.4}, "line": {"5 nm": 70.4, "10 nm": 56.6, "20 nm": 49.3}}, "(110), with the current along [001]": {"film": {"5 nm": 58.8, "10 nm": 50.5, "20 nm": 46.2}, "line": {"5 nm": 70.6, "10 nm": 56.7, "20 nm": 49.3}}, "(110), with the current at right angles to [001]": {"film": {"5 nm": 75.1, "10 nm": 60.5, "20 nm": 53.3}, "line": {"5 nm": 94.1, "10 nm": 69.3, "20 nm": 57.4}}, "(101), with the current along [10-1]": {"film": {"5 nm": 56.2, "10 nm": 44.0, "20 nm": 37.9}, "line": {"5 nm": 67.7, "10 nm": 49.2, "20 nm": 40.3}}, "(101), with the current at right angles to [10-1]": {"film": {"5 nm": 77.5, "10 nm": 63.0, "20 nm": 56.0}, "line": {"5 nm": 101.0, "10 nm": 74.2, "20 nm": 61.4}}, "(011), with the current along [100]": {"film": {"5 nm": 21.4, "10 nm": 19.2, "20 nm": 18.1}, "line": {"5 nm": 25.9, "10 nm": 21.4, "20 nm": 19.2}}, "(011), with the current at right angles to [100]": {"film": {"5 nm": 68.7, "10 nm": 58.8, "20 nm": 53.7}, "line": {"5 nm": 98.1, "10 nm": 72.5, "20 nm": 60.0}}, "(111), with the current along [10-1]": {"film": {"5 nm": 55.7, "10 nm": 43.7, "20 nm": 37.8}, "line": {"5 nm": 68.1, "10 nm": 49.5, "20 nm": 40.5}}, "(111), with the current at right angles to [10-1]": {"film": {"5 nm": 74.9, "10 nm": 61.2, "20 nm": 54.5}, "line": {"5 nm": 98.0, "10 nm": 72.2, "20 nm": 59.8}}}, "mean_resistivity_of_a_10_nm_line": {"range_across_methods_as_percent_of_their_mean": 12.0, "over_copper's_in_the_same_functional": {"r²SCAN": 6.61, "PBEsol": 7.51, "RPBE": 6.97, "r²SCAN with spin–orbit coupling": 6.62}}, "mean_resistivity_of_a_5_nm_line": {"range_across_methods_as_percent_of_their_mean": 9.2, "over_copper's_in_the_same_functional": {"r²SCAN": 4.99, "PBEsol": 5.5, "RPBE": 5.14, "r²SCAN with spin–orbit coupling": 4.99}}, "run_times": ["r²SCAN relaxation of the crystal, with a search for lower electronic states, in the DFT code (4 atoms): 102 s on 16 vCPUs (AMD EPYC).", "PBEsol relaxation of the crystal, with a search for lower electronic states, in the DFT code (4 atoms): 59 s on 32 vCPUs (AMD EPYC).", "RPBE relaxation of the crystal, with a search for lower electronic states, in the DFT code (4 atoms): 51 s on 32 vCPUs (AMD EPYC).", "r²SCAN phonons and phonon-limited resistivity, in the DFT code (4 atoms): 640 s on 32 vCPUs (AMD EPYC).", "PBEsol phonons and phonon-limited resistivity, in the DFT code (4 atoms): 754 s on 32 vCPUs (AMD EPYC).", "RPBE phonons and phonon-limited resistivity, in the DFT code (4 atoms): 660 s on 32 vCPUs (AMD EPYC).", "r²SCAN with spin–orbit coupling phonons and phonon-limited resistivity, in the DFT code (4 atoms): 3,367 s on 32 vCPUs (AMD EPYC)."]}